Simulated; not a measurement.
{"series": "Loss of X from Mo(OH)4X as a radical, in the gas", "what_changes": "the ligand X", "about": "These values are gathered from the members' own records, and the series may have further members that aren't given here. A pair of members is compared in the methods that have both. The methods disagree on it if two put it in opposite orders, each by more than any stated margin, and it's otherwise too close to tell if one is within that margin. Signs are counted likewise. A percentage is null where the mean size is within the margin. Agreement between methods doesn't show that they're right.", "quantities": [{"quantity": "the reaction's enthalpy at 298 K, in kJ/mol", "methods_and_checks": ["Single points, in Gaussian bases, on PBE0-D3(BJ) structures, with shared vibrational and spin–orbit terms. CCSD(T) is in a triple-zeta basis, with MP2's correction to quadruple zeta. A member may never have been made. The check that follows covers only the members that are marked as within it. On 30 measured transition metals' bond enthalpies (nearly all to F, Cl or methyl, and none of them to Zr or Hf), ωB97M-V is off by a mean of 18 kJ/mol (4.8%), and passes the marks that were set beforehand."], "members": [{"member": "MoF(OH)4 (X = F)", "note": "It's within the check.", "ωB97M-V": 443.0, "PBE0-D3(BJ)": 440.9, "r²SCAN-D4": 477.4, "ωB97M(2)": 455.1, "CCSD(T)": 446.9}, {"member": "MoCl(OH)4 (X = Cl)", "note": "It's within the check.", "ωB97M-V": 311.6, "PBE0-D3(BJ)": 320.6, "r²SCAN-D4": 347.8, "ωB97M(2)": 326.6, "CCSD(T)": 315.1}, {"member": "Mo(OH)5 (X = OH, hydroxo)", "ωB97M-V": 344.1, "PBE0-D3(BJ)": 346.2, "r²SCAN-D4": 372.9, "ωB97M(2)": 362.7, "CCSD(T)": 355.9}], "agreement": {"margin": 4.0, "all methods": {"on_each_member's_sign": {"agree": 3, "disagree": 0}, "on_each_pair's_order": {"agree": 3, "disagree": 0}}, "PBE0-D3(BJ) against ωB97M-V": {"on_each_member's_sign": {"agree": 3, "disagree": 0}, "on_each_pair's_order": {"agree": 3, "disagree": 0}, "mean_difference": 3.0, "mean_absolute_difference_as_percent_of_the_mean_size": 1.2, "mean_absolute_difference_in_changes_between_members_as_percent_of_their_mean_size": 8.4}, "r²SCAN-D4 against ωB97M-V": {"on_each_member's_sign": {"agree": 3, "disagree": 0}, "on_each_pair's_order": {"agree": 3, "disagree": 0}, "mean_difference": 33.1, "mean_absolute_difference_as_percent_of_the_mean_size": 9.0, "mean_absolute_difference_in_changes_between_members_as_percent_of_their_mean_size": 5.6}, "ωB97M(2) against ωB97M-V": {"on_each_member's_sign": {"agree": 3, "disagree": 0}, "on_each_pair's_order": {"agree": 3, "disagree": 0}, "mean_difference": 15.2, "mean_absolute_difference_as_percent_of_the_mean_size": 4.2, "mean_absolute_difference_in_changes_between_members_as_percent_of_their_mean_size": 4.9}, "CCSD(T) against ωB97M-V": {"on_each_member's_sign": {"agree": 3, "disagree": 0}, "on_each_pair's_order": {"agree": 3, "disagree": 0}, "mean_difference": 6.4, "mean_absolute_difference_as_percent_of_the_mean_size": 1.7, "mean_absolute_difference_in_changes_between_members_as_percent_of_their_mean_size": 6.3}}}, {"quantity": "the length of the bond that breaks, in Å", "methods_and_checks": ["Relaxed in PBE0-D3(BJ), in the DFT code. On 33 measured gas-phase bond lengths, PBE0-D3(BJ) is off by a mean of 0.009 Å (0.5%), and passes the marks that were set beforehand."], "members": [{"member": "MoF(OH)4 (X = F)", "PBE0-D3(BJ)": 1.947}, {"member": "MoCl(OH)4 (X = Cl)", "PBE0-D3(BJ)": 2.413}, {"member": "Mo(OH)5 (X = OH, hydroxo)", "PBE0-D3(BJ)": 1.904}]}]}